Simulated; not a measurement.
{"formula": "MnZrSe3", "space_group": "P2_1/m", "property": "band gap", "method": {"name": "HSE06, without phonons or spin–orbit coupling", "program": "dft", "known_error": "In our tests on eight chalcogenides of divalent manganese, HSE06 missed the measured gap by 0.3 eV on average, and was about 1 eV too narrow in the one oxide."}, "notes": ["HSE06 can hold up moments and open a false gap in a compound that is really a metal, as many with one d electron or a mixed valence are.", "Coordinates of k are in the reciprocal axes of the conventional cell.", "The remaining notes are on the crystal's structure and ground state.", "A non-collinear magnetic order, of which none was calculated, may be lower.", "r²SCAN+rVV10 can choose the wrong magnetic order, or give one to a crystal that really has none."], "caution": "The crystal's structure or ground state is in some doubt; see the notes after the results.", "values": {"band_gap_eV": 0.85, "gap_type": "indirect", "valence_top_at": "zone-boundary point k = (0, 0, 0.5)", "conduction_bottom_at": "Γ", "least_direct_gap_eV": 0.93, "least_direct_gap_at": "zone-boundary point k = (0, 0, 0.5)"}, "structure": {"cell": {"a": 6.672, "b": 3.812, "c": 9.355, "beta": 101.24}, "sites": [["Mn", "2e", 0.2052, 0.25, 0.4767], ["Zr", "2e", 0.358, 0.25, 0.8348], ["Se", "2e", -0.0184, 0.25, 0.6782], ["Se", "2e", 0.5347, 0.25, 0.3462], ["Se", "2e", 0.7429, 0.25, -0.007]], "relaxed_in": "r²SCAN+rVV10", "starting_structure": "a calculated one from the Alexandria database"}, "ground_state": {"method": "r²SCAN+rVV10", "program": "dft", "energy_above_hull_meV_per_atom": 39, "band_gap_eV": 0.35, "magnetic_order": "antiferromagnetic"}, "notes_on_the_results": {"notes": ["The remaining notes are on the crystal's structure and ground state.", "The crystal's relaxation moved far from the starting structure."]}, "run_times": {"this_property": ["HSE06 single point with band energies, 2 runs (10 atoms, 30 k-points, bands at 9 k-points, spin-polarised): 56 to 61 s each on 16 vCPUs (AMD EPYC).", "PBEsol+U single point, 2 runs (10 atoms, 12 k-points, spin-polarised): 11 s each on 4 vCPUs (AMD EPYC).", "PBEsol+U search for the lowest filling of the orbitals (10 atoms, 12 k-points, spin-polarised, light settings): 11 s on 4 vCPUs (AMD EPYC).", "Together these used 33 vCPU-minutes."]}}